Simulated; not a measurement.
{"material": "amorphous Nb₀.₇Si₀.₃O₂.₃₅ on GaN", "family": "amorphous insulators on GaN and silicon carbide", "design": {"channel": "GaN", "host": "Nb", "guest": "Si", "share": 0.3, "nitrogen": 0}, "what": "one cell of amorphous Nb₀.₇Si₀.₃O₂.₃₅", "formula": "Nb22O73Si9", "method": "Quenched from the melt with the learned potential PET-MAD, which also gave the vibrations, and relaxed with its cell in r²SCAN (our DFT code). The gap with vibrations is from one snapshot, so its difference from the gap at rest is noisy. A gap is at Γ. It passes over one filled level for every 20 anions, and up to as many empty ones that are spread over fewer than ten atoms. The number of empty levels that are passed over is 0 in r²SCAN, 0 in HSE06, and in dielectric-dependent PBE0 0 at rest and 1 in the snapshot. So those four gaps may not all end on the same level. With no empty level passed over in each, and the same filled ones, the gaps would be 3.51, 4.56, 5.68 and 5.48 eV. Our DFT code is version 0.2.0, and VASP is version 6.6.1, in our patched build r10. PET-MAD gives forces in two ways, as the gradient of its energy and by a quicker direct prediction, which needn't agree with it. This cell was quenched with the gradient, and the glasses in the method's own check against measurements with the direct forces. The optical permittivity is from r²SCAN in VASP.", "check_against_measurements": {"summary": "Barriers for holes were compared with 18 photoemission values from three groups, mostly of simple oxides on GaN. A change of insulator within one group's values was 0.63 eV off, against 1.03 eV for predicting no change, but among the metal oxides alone it was hardly better than predicting no change. Barriers for electrons failed the same check (1.6 eV off, no better than no change), and oxynitrides, the interface's own dipole and the other properties are unchecked.", "properties": {"barrier for holes": {"bar": "missed, with an error in a change of 0.63 eV, where 0.5 was allowed and predicting no change gives 1.03", "least_change_taken_as_resolved": "0.65 eV"}}, "failed": {"barrier for electrons": "an error in a change of 1.63 eV, against a bar of 0.50 and 1.60 for predicting no change"}}, "known_limit": "Against 12 measured cases on GaN and SiC, ten of this method's conduction edges were within about 0.8 eV, as often high as low. MgO's was about 3 eV too low, and that of an oxide of Al and Ti 1.5 eV too high. So a change in the barrier for electrons between insulators was no better than predicting none.", "caveats": ["By our own rule, a cell is partly crystallised if its cations' strongest Bragg peak is over half a perfect crystal's. Glassy ones have 0.15 to 0.4 of it, and some lie between.", "The hybrid's gaps of these glasses can miss those of real films by about 2 eV either way. Silica's is 9.9 eV against a measured 8.9 (Afanas'ev and Stesmans, 2000), and MgO's barriers on GaN are 2.3 eV for holes and 0.1 for electrons, against a measured 1.2 and 2.8 (Supardan and colleagues, 2019)."], "quench_ps": 14.1, "partly_crystallised": false, "density_g_cm3": 3.543, "optical_permittivity_zz": 3.478, "gap_ev": {"r2scan": 3.506, "hse06": 4.558, "dielectric_dependent_pbe0": 5.677, "dielectric_dependent_pbe0_with_vibrations": 5.605}, "cations": {"Nb": {"anions_around": 5.364, "median_bond_angstrom": 1.937}, "Si": {"anions_around": 4.0, "median_bond_angstrom": 1.618}}, "largest_force_left_ev_angstrom": 0.036, "structure_from_learned_potential": {"lattice_angstrom": [[11.894, 0.0, 0.0], [0.0, 11.894, 0.0], [0.0, 0.0, 11.894]], "sites_fractional": [["O", 0.246, 0.1243, 0.9494], ["O", 0.73, 0.4686, 0.5572], ["Nb", 0.5959, 0.7359, 0.7415], ["O", 0.8718, 0.9886, 0.6851], ["Nb", 0.4415, 0.7826, 0.4734], ["O", 0.7924, 0.1144, 0.8656], ["O", 0.2541, 0.5727, 0.3642], ["O", 0.5958, 0.0538, 0.3733], ["O", 0.6571, 0.3173, 0.3735], ["O", 0.849, 0.8744, 0.505], ["O", 0.8106, 0.9736, 0.0544], ["O", 0.4294, 0.3235, 0.9046], ["Si", 0.3014, 0.2433, 0.2572], ["O", 0.8301, 0.6266, 0.3316], ["O", 0.8002, 0.7431, 0.1328], ["Nb", 0.2956, 0.2748, 0.9655], ["Nb", 0.0767, 0.4972, 0.0611], ["O", 0.9002, 0.2273, 0.6789], ["Si", 0.28, 0.4861, 0.2642], ["O", 0.2742, 0.0791, 0.5141], ["Nb", 0.8418, 0.383, 0.0099], ["O", 0.0323, 0.5883, 0.405], ["Nb", 0.0982, 0.7696, 0.9306], ["Nb", 0.8876, 0.8702, 0.1515], ["O", 0.7353, 0.2621, 0.0391], ["Si", 0.644, 0.0126, 0.2524], ["O", 0.231, 0.762, 0.824], ["O", 0.7005, 0.6124, 0.7237], ["O", 0.7608, 0.9449, 0.2778], ["O", 0.0669, 0.3849, 0.7547], ["O", 0.48, 0.7102, 0.3553], ["O", 0.6104, 0.1958, 0.5509], ["O", 0.0295, 0.0513, 0.4133], ["Nb", 0.6111, 0.3608, 0.5391], ["O", 0.1198, 0.0505, 0.105], ["O", 0.861, 0.3491, 0.8546], ["Si", 0.1296, 0.0559, 0.9678], ["Nb", 0.9274, 0.1145, 0.7634], ["O", 0.166, 0.2087, 0.272], ["O", 0.9884, 0.7486, 0.8415], ["O", 0.6102, 0.8011, 0.9013], ["Nb", 0.4833, 0.4572, 0.8113], ["Nb", 0.8048, 0.5857, 0.1851], ["O", 0.0829, 0.0905, 0.6819], ["Nb", 0.5364, 0.8614, 0.0245], ["O", 0.329, 0.251, 0.1238], ["O", 0.7931, 0.4059, 0.2015], ["Nb", 0.8903, 0.9863, 0.3871], ["O", 0.414, 0.9361, 0.4256], ["O", 0.2085, 0.2849, 0.5717], ["O", 0.6715, 0.1311, 0.1843], ["O", 0.5773, 0.3862, 0.7139], ["Si", 0.3277, 0.0358, 0.3974], ["Nb", 0.1055, 0.065, 0.2623], ["O", 0.4853, 0.4197, 0.5032], ["O", 0.1944, 0.3877, 0.9726], ["O", 0.7761, 0.5205, 0.022], ["O", 0.7959, 0.1013, 0.4429], ["O", 0.9843, 0.5057, 0.9172], ["Si", 0.6631, 0.0901, 0.4873], ["O", 0.071, 0.759, 0.5108], ["O", 0.2532, 0.2502, 0.773], ["O", 0.2999, 0.7286, 0.521], ["Si", 0.7785, 0.9149, 0.6203], ["Nb", 0.2235, 0.1341, 0.6572], ["O", 0.1602, 0.931, 0.9211], ["O", 0.3763, 0.5345, 0.1804], ["O", 0.9382, 0.8285, 0.3151], ["O", 0.4996, 0.7174, 0.0816], ["O", 0.551, 0.7487, 0.5865], ["Nb", 0.3243, 0.8866, 0.8268], ["O", 0.8458, 0.6581, 0.5575], ["Nb", 0.9334, 0.7062, 0.4365], ["Nb", 0.5162, 0.5582, 0.113], ["O", 0.1422, 0.6359, 0.0093], ["Nb", 0.1709, 0.6343, 0.4871], ["O", 0.0242, 0.1109, 0.9047], ["Nb", 0.7242, 0.0966, 0.0019], ["O", 0.3396, 0.455, 0.7429], ["O", 0.5286, 0.5055, 0.9687], ["O", 0.9809, 0.357, 0.0749], ["Si", 0.7908, 0.5612, 0.637], ["O", 0.6427, 0.5845, 0.1996], ["O", 0.4482, 0.8363, 0.7567], ["Si", 0.9515, 0.4395, 0.8031], ["O", 0.3709, 0.1442, 0.3226], ["O", 0.6706, 0.9856, 0.574], ["O", 0.9631, 0.5703, 0.1447], ["O", 0.2999, 0.0165, 0.7376], ["O", 0.1702, 0.5293, 0.6006], ["O", 0.5934, 0.0273, 0.9719], ["O", 0.5554, 0.3832, 0.166], ["Nb", 0.672, 0.3063, 0.2209], ["O", 0.9484, 0.0208, 0.2287], ["O", 0.3191, 0.3648, 0.3136], ["Nb", 0.2063, 0.3894, 0.6835], ["O", 0.227, 0.9809, 0.3162], ["O", 0.3943, 0.9018, 0.9736], ["O", 0.0107, 0.8334, 0.0682], ["O", 0.8973, 0.51, 0.7031], ["O", 0.7266, 0.8263, 0.7052], ["O", 0.496, 0.6129, 0.7829], ["O", 0.5702, 0.9308, 0.1726], ["O", 0.1695, 0.4684, 0.1873]]}, "structure_after_r2scan": {"lattice_angstrom": [[12.154, 0.346, 0.116], [0.346, 11.643, -0.249], [0.116, -0.249, 11.49]], "sites_fractional": [["O", 0.2285, 0.1226, 0.9307], ["O", 0.7395, 0.4732, 0.5515], ["Nb", 0.5956, 0.739, 0.7391], ["O", 0.8758, 0.9881, 0.6969], ["Nb", 0.4424, 0.7613, 0.4624], ["O", 0.7704, 0.1222, 0.8526], ["O", 0.2565, 0.5638, 0.3794], ["O", 0.5936, 0.0565, 0.3867], ["O", 0.6663, 0.3182, 0.3802], ["O", 0.8445, 0.8761, 0.5068], ["O", 0.8107, 0.975, 0.0432], ["O", 0.4285, 0.3279, 0.9065], ["Si", 0.3007, 0.2278, 0.2498], ["O", 0.8273, 0.638, 0.3389], ["O", 0.8006, 0.7475, 0.1274], ["Nb", 0.2957, 0.2683, 0.9512], ["Nb", 0.0775, 0.4946, 0.0724], ["O", 0.8724, 0.2253, 0.6489], ["Si", 0.2807, 0.4756, 0.2702], ["O", 0.2669, 0.0699, 0.4984], ["Nb", 0.8596, 0.3737, 0.0204], ["O", 0.0404, 0.5912, 0.4099], ["Nb", 0.1099, 0.7565, 0.9177], ["Nb", 0.8893, 0.871, 0.144], ["O", 0.7496, 0.2594, 0.0469], ["Si", 0.643, 0.0186, 0.2581], ["O", 0.2543, 0.7481, 0.8258], ["O", 0.7045, 0.6144, 0.7305], ["O", 0.7627, 0.951, 0.2752], ["O", 0.078, 0.3781, 0.7449], ["O", 0.47, 0.6712, 0.3391], ["O", 0.6, 0.2121, 0.562], ["O", 0.0249, 0.0517, 0.4159], ["Nb", 0.6167, 0.3765, 0.5454], ["O", 0.1153, 0.048, 0.0994], ["O", 0.8946, 0.3111, 0.8566], ["Si", 0.1186, 0.0551, 0.9573], ["Nb", 0.9122, 0.1363, 0.758], ["O", 0.1691, 0.202, 0.2761], ["O", 0.0178, 0.7232, 0.8142], ["O", 0.6041, 0.7996, 0.9097], ["Nb", 0.4829, 0.4656, 0.8219], ["Nb", 0.7985, 0.5927, 0.1856], ["O", 0.0748, 0.1243, 0.6765], ["Nb", 0.5242, 0.8749, 0.029], ["O", 0.3244, 0.2345, 0.1119], ["O", 0.797, 0.4122, 0.2046], ["Nb", 0.8891, 0.9897, 0.388], ["O", 0.4141, 0.9137, 0.4059], ["O", 0.224, 0.2939, 0.5593], ["O", 0.6624, 0.1361, 0.1864], ["O", 0.5888, 0.396, 0.7263], ["Si", 0.325, 0.0165, 0.3797], ["Nb", 0.1025, 0.0619, 0.2613], ["O", 0.4973, 0.4519, 0.5117], ["O", 0.1939, 0.3847, 0.9688], ["O", 0.7869, 0.5155, 0.02], ["O", 0.7893, 0.1068, 0.4495], ["O", 0.9794, 0.486, 0.9275], ["Si", 0.6604, 0.1004, 0.5003], ["O", 0.0677, 0.7743, 0.5143], ["O", 0.2686, 0.2507, 0.7635], ["O", 0.3031, 0.7329, 0.5252], ["Si", 0.7793, 0.9218, 0.6322], ["Nb", 0.2175, 0.1361, 0.6471], ["O", 0.154, 0.924, 0.9076], ["O", 0.3658, 0.5287, 0.1798], ["O", 0.9398, 0.828, 0.3101], ["O", 0.4788, 0.7355, 0.0959], ["O", 0.5542, 0.7389, 0.5747], ["Nb", 0.3206, 0.8875, 0.8232], ["O", 0.8621, 0.6539, 0.5722], ["Nb", 0.9339, 0.7082, 0.4412], ["Nb", 0.5039, 0.5788, 0.1346], ["O", 0.1432, 0.6223, 0.0054], ["Nb", 0.171, 0.6467, 0.4992], ["O", 0.0077, 0.107, 0.9043], ["Nb", 0.717, 0.0961, 0.9966], ["O", 0.3472, 0.461, 0.7419], ["O", 0.5213, 0.5193, 0.9847], ["O", 0.9917, 0.348, 0.0922], ["Si", 0.7987, 0.5576, 0.642], ["O", 0.644, 0.6011, 0.1986], ["O", 0.4523, 0.8487, 0.7517], ["Si", 0.9612, 0.4192, 0.8042], ["O", 0.3717, 0.1204, 0.3046], ["O", 0.6737, 0.0031, 0.5949], ["O", 0.9628, 0.5754, 0.1525], ["O", 0.2783, 0.0051, 0.7209], ["O", 0.1688, 0.5482, 0.6197], ["O", 0.5857, 0.0314, 0.9758], ["O", 0.5612, 0.3991, 0.1805], ["Nb", 0.6771, 0.3131, 0.222], ["O", 0.9457, 0.0239, 0.226], ["O", 0.325, 0.3501, 0.3122], ["Nb", 0.2186, 0.3982, 0.6798], ["O", 0.2238, 0.965, 0.3004], ["O", 0.3852, 0.9198, 0.974], ["O", 0.0092, 0.8263, 0.0524], ["O", 0.8904, 0.4893, 0.7147], ["O", 0.7217, 0.8307, 0.7087], ["O", 0.4981, 0.6215, 0.7856], ["O", 0.5687, 0.935, 0.1815], ["O", 0.1691, 0.4614, 0.1984]]}, "run_times": ["r²SCAN and HSE06 on the channel's crystal in our DFT code (4 atoms): 11 s on 16 vCPUs (Intel Xeon).", "melt and quench of the insulator on the channel with PET-MAD, 10 runs (291 atoms): 692 to 1,938 s each on 16 vCPUs (AMD EPYC, Intel Xeon).", "r²SCAN relaxation of the stack in our DFT code, 10 runs (381 atoms): 486 to 2,155 s each on 16 vCPUs (AMD EPYC, Intel Xeon).", "melt, quench and vibrations of the glass with PET-MAD, on its energy's gradient, 6 runs (104 atoms): 2,928 to 3,468 s each on 4 vCPUs (AMD EPYC, Intel Xeon).", "r²SCAN relaxation of the glass in our DFT code, 6 runs (104 atoms): 152 to 930 s each on 16 vCPUs (AMD EPYC, Intel Xeon).", "levels of the glass in our DFT code, once with HSE06 and twice with dielectric-dependent PBE0, 6 runs (104 atoms): 268 to 694 s each on 16 vCPUs (AMD EPYC, Intel Xeon)."]}